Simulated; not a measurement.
{"formula": "AgAuTe4", "space_group": "P2/c", "property": "the elastic constants, and the bulk, shear and Young's moduli", "method": {"name": "small strains, starting from the crystal as relaxed in vdW-DF2", "program": "VASP 6.6.1", "run_in": "vdW-DF2", "as_run": ["VASP strained the relaxed crystal, in vdW-DF2."], "by_quantity": ["bulk modulus: vdW-DF2, Hill's mean"], "in_general": "The cell is strained slightly along each independent direction, its atoms are relaxed, and the elastic constants are read from the stresses, in the ground state's own method and magnetic order. The moduli are Hill's means for a dense polycrystal at 0 K. They say how a perfect crystal gives at first, and nothing of when it yields or breaks. Our DFT code, VASP or ABINIT gives the forces and stresses, and our own scripts fit the constants to them. Outside our DFT code they also relax the atoms, and they correct VASP's stress for its cutoff."}, "notes": ["VASP strained the relaxed crystal, in vdW-DF2."], "structure": {"cell": {"a": 9.453, "b": 4.849, "c": 10.678, "beta": 124.05}, "sites": [["Ag", "2e", 0, 0.0189, 0.25], ["Au", "2b", 0.5, 0.5, 0], ["Te", "4g", 0.2074, 0.4565, 0.2044], ["Te", "4g", 0.305, 0.1123, 0.0428]], "relaxed_in": "vdW-DF2", "starting_structure": "a measured one from the Crystallography Open Database"}, "values": {"bulk_modulus_in_GPa": 24, "shear_modulus_in_GPa": 13, "Young's_modulus_in_GPa": 32}, "notes_on_the_results": {"notes": ["Elastic constants in GPa (atoms relaxed under strains of about 2%, x along a and y in the plane of a and b): C₁₁ = 41.7, C₁₂ = 17.2, C₁₃ = 18.7, C₂₂ = 27.8, C₂₃ = 13.9, C₃₃ = 56.7, C₄₄ = 10.2, C₅₅ = 17.6, C₆₆ = 15.5, C₁₅ = −2.1, C₂₅ = −3.8, C₃₅ = 4.3, C₄₆ = −3.5.", "A polycrystal, by Hill's mean: bulk modulus 23.9 GPa, shear modulus 12.8 GPa, Young's modulus 32.5 GPa, Poisson's ratio 0.27."]}, "run_times": {"this_calculation": ["The learned potential PET-OMat, finite-difference Hessian to precondition DFT's relaxation, 8 runs (12 atoms): 10 to 11 s each on 4 vCPUs (AMD EPYC), summing to 83 s.", "VASP, vdW-DF2 relaxation in a fixed cell for the elastic constants, 8 runs (12 atoms, 432 k-points): from 26 min (5 steps) to 90 min (7 steps) on 16 vCPUs, summing to 7.1 h.", "Together these used 114 vCPU-hours."]}}